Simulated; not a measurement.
{"formula": "La8AuAs3Te4", "space_group": "R-3m", "property": "electric field gradients and quadrupole couplings", "method": {"name": "r²SCAN+rVV10", "program": "dft", "known_error": "In our tests on 74 crystals, none a known magnet or with a U, 83 quadrupole couplings lay typically 10% from the measured ones, but small ones can be far off, and in four salts with nearly degenerate d orbitals Fe's Mössbauer splittings were mostly 1.6 to 3 times too large."}, "notes": ["The gradients are for atoms at rest. Vzz is the tensor's principal value of largest size. A coupling is the size of eQVzz/h, for the isotope's tabulated quadrupole moment Q (Stone, IAEA, INDC(NDS)-0833, 2021). A site's number counts its element's sites in the structure's order. The gradients are calculated with harder PAW data than usual, which can change the gradients at elements other than Au by about a tenth.", "Spin–orbit coupling is left out, which can move the gradients at and beside Au and Te. In our tests it moved some heavy elements' by next to nothing, and Bi's in Bi₂Se₃ by over half.", "The gradients are those of the magnetic state, whose order, uneven filling of the orbitals or slight distortion can give a site a gradient or an asymmetry that the structure's symmetry forbids. Where it makes a site's atoms differ, the largest is given. An NQR line leaves out the hyperfine field of that order, which would split it."], "caution": "Some of these results are doubtful; see the notes after them.", "values": {"sites": {"La1": {"Vzz_1e21_V_per_m2": 0.55, "asymmetry": 0.0, "isotope": "139La", "quadrupole_coupling_size_MHz": 2.73, "highest_NQR_line_MHz": 0.585}, "La2": {"Vzz_1e21_V_per_m2": 1.09, "asymmetry": 0.17, "isotope": "139La", "quadrupole_coupling_size_MHz": 5.42, "highest_NQR_line_MHz": 1.16}, "As": {"Vzz_1e21_V_per_m2": 1.03, "asymmetry": 0.93, "isotope": "75As", "quadrupole_coupling_size_MHz": 7.78, "highest_NQR_line_MHz": 4.41}, "Te1": {"Vzz_1e21_V_per_m2": 1.21, "asymmetry": 0.0}, "Te2": {"Vzz_1e21_V_per_m2": 1.73, "asymmetry": 0.83}}}, "structure": {"cell": {"a": 8.895, "c": 22.176}, "sites": [["La", "6c", 0, 0, 0.2589], ["La", "18h", 0.1655, 0.8345, 0.5908], ["Au", "3a", 0, 0, 0], ["As", "9e", 0.5, 0, 0], ["Te", "3b", 0, 0, 0.5], ["Te", "9d", 0.5, 0, 0.5]], "relaxed_in": "r²SCAN+rVV10", "starting_structure": "a calculated one from the Alexandria database"}, "ground_state": {"method": "r²SCAN+rVV10", "program": "dft", "energy_above_hull_meV_per_atom": 28, "magnetic_order": "ferromagnetic", "kind_of_order_is_decided_in_this_method": false}, "notes_on_the_results": {"notes": ["By Löwdin's projections, Au's d orbitals hold 9.55 electrons, and dxy + dx²−y² − (dxz + dyz)/2 − dz² is −0.02, with z along the axis of Vzz. These counts move charge from anions to cations, so they compare only between sites with like neighbours, and to about 0.03 electron. A positive imbalance makes Vzz more positive, but uneven p orbitals, which aren't counted, often outweigh it.", "At La1, La2, As, Te1 and Te2, a coarser mesh of k-points may change the gradient by up to a quarter, or by 0.04 × 10²¹ V/m² where it is small.", "Where the asymmetry is near 1, Vzz's sign and axis say little.", "The remaining notes are on the crystal's structure and ground state.", "The magnetic order is undecided, since a rougher run with opposed spins, which are slight within the atomic spheres, ended near or below parallel spins and wasn't followed up. DFT often gives a metal weak moments that the real one lacks, so this one's may not be real."]}, "run_times": {"this_property": ["r²SCAN+rVV10 single point with electric field gradients, 2 runs (16 atoms, spin-polarised, 800 eV cutoff): 3.6 min (6×6×6 k-mesh) and 4.5 min (7×7×7 k-mesh) on 16 vCPUs (Intel Xeon).", "r²SCAN+rVV10 single point (16 atoms, 432 k-points, spin-polarised): 3.0 min on 16 vCPUs (Intel Xeon).", "Together these used 2.9 vCPU-hours."]}}